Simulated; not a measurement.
{"formula": "ZrP2Se6", "space_group": "P4_2/m", "property": "Bader charges", "method": {"name": "r²SCAN+rVV10, with Bader's analysis of the density", "program": "our DFT code", "known_error": "In our tests on over 100 crystals, our DFT code's and VASP's mean charges of an element differed by 0.01 e in the median, and by about 0.3 e at most, in perchlorates, where our DFT code's match a calculation with all the electrons."}, "notes": ["A Bader charge is not an oxidation state: in a salt it's usually smaller, and in an alloy it also counts how the atoms share the space.", "Our own script averages the atoms' charges, and gives any maximum of the density on a bond between two like atoms of a non-metal or metalloid to those atoms.", "The remaining notes are on the crystal's structure and ground state.", "The gap in r²SCAN+rVV10 is typically 20 to 30% too narrow, by our tests."], "structure": {"cell": {"a": 6.954, "c": 10.042}, "sites": [["Zr", "2e", 0, 0, 0.25], ["P", "4j", 0.0562, 0.3486, 0], ["Se", "4j", 0.193, 0.8441, 0], ["Se", "8k", 0.2181, 0.3113, 0.1832]], "relaxed_in": "r²SCAN+rVV10", "starting_structure": "a guess, made by putting other elements into another crystal's structure, and relaxing or resizing it with learned potentials"}, "values": {"mean_charges_e": {"Zr": 2.0, "P": 0.42, "Se": -0.47}, "mean_basin_volumes_Å3": {"Zr": 13.9, "P": 14.4, "Se": 32.7}}, "ground_state": {"method": "r²SCAN+rVV10", "program": "our DFT code", "energy_above_hull_meV_per_atom": 13, "magnetic_order": "none"}, "notes_on_the_results": {"notes": ["The remaining notes are on the crystal's structure and ground state.", "The crystal lies 13 meV per atom above another structure of this formula, one from Alexandria in space group R3."]}, "run_times": {"this_property": ["Our DFT code, r²SCAN+rVV10 single point with Bader charges (18 atoms, 96 k-points): 22 s on 16 vCPUs (AMD EPYC)."]}}